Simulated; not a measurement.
{"formula": "(NH4)2SnCl6", "space_group": "Fm-3m", "property": "effective masses", "method": {"name": "r²SCAN+rVV10 without spin–orbit coupling or phonons, as the bare bands' conductivity masses, averaged over each edge's carriers at 300 K", "program": "The DFT code and BoltzTraP2 26.3.1", "known_error": "We have no test on crystals of molecules, whose masses depend strongly on the functional, and whose real carriers often hop as small polarons."}, "notes": ["The distance to the next band is the least at one k-point, among the states within 0.1 eV of the edge.", "Spin–orbit coupling on its heavy atoms can change the masses markedly.", "Spin–orbit coupling splits a degenerate valence top, and in our tests on nine cubic crystals made the holes' density-of-states mass 1.8 times lighter.", "The remaining notes are on the crystal's structure and ground state.", "In a crystal of molecules, the gap in r²SCAN+rVV10 was typically 35 to 45% narrower than by G₀W₀ in our tests."], "caution": "The crystal's structure or ground state is in some doubt; see the notes after the results.", "structure": {"cell": {"a": 9.921}, "sites": [["N", "8c", 0.25, 0.25, 0.25], ["H", "32f", 0.3097, 0.3097, 0.3097], ["Sn", "4a", 0, 0, 0], ["Cl", "24e", 0.2462, 0, 0]], "relaxed_in": "r²SCAN+rVV10", "starting_structure": "a measured one from the Crystallography Open Database"}, "values": {"electron_mass_mₑ": 0.45, "electron_density_of_states_mass_mₑ": 0.44, "effective_density_of_conduction_states_at_300_K_per_cm3": 7.3e+18, "conduction_bottom_at": "Γ", "distance_to_the_next_conduction_band_eV": 3.14, "hole_mass_mₑ": 1.9, "hole_density_of_states_mass_mₑ": 7.8, "effective_density_of_valence_states_at_300_K_per_cm3": 5.4e+20, "valence_top_at": "Γ", "distance_to_the_next_valence_band_eV": 0.0}, "ground_state": {"method": "r²SCAN+rVV10", "program": "dft", "energy_above_hull_meV_per_atom": 0, "magnetic_order": "none"}, "notes_on_the_results": {"notes": ["Three bands meet at the valence top, to within 5 meV.", "The remaining notes are on the crystal's structure and ground state.", "Learned potentials relaxed some other structures of this formula and put them higher, and DFT didn't calculate them, so one may still be lower."]}, "run_times": {"this_property": ["r²SCAN+rVV10 single point with band energies, 2 runs (17 atoms, 4×4×4 k-mesh): 9 s (bands at 16 k-points) and 10 s (bands at 10 k-points) on 4 vCPUs (AMD EPYC).", "r²SCAN+rVV10 single point with band energies, 4 runs (17 atoms, 4×4×4 k-mesh): from 7 s (bands at 84 k-points) to 11 s (bands at 320 k-points) on 16 vCPUs (AMD EPYC), summing to 36 s.", "BoltzTraP2, band interpolation and Boltzmann transport (17 atoms, 7 bands, 240 irreducible k-points): 10 s on 4 vCPUs (AMD EPYC).", "Together these used 12 vCPU-minutes."]}}